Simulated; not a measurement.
{"reaction": "Ti(NMe2)3(OEt) → Ti(NMe2)3(OH) + C2H4", "what": "Loss of an alkene from OEt in tris(dimethylamido)(ethoxo)titanium, in the gas", "ligands": {"NMe2": "dimethylamido", "OEt": "ethoxo", "OH": "hydroxo"}, "about": "Each species is calculated as one uncharged molecule in vacuum, in its lowest form found, whatever its form in a real solid, liquid or vapour. Molecules are chosen to fill series, and some have never been made.", "series": ["Loss of an alkene from OEt in M(NMe2)3(OEt), in the gas", "Loss of an alkene from X in Ti(NMe2)3X, in the gas", "Loss of an alkene from OEt in Ti(OEt)Z3, in the gas"], "method": {"program": "The DFT code, in Gaussian basis sets, with all electrons and scalar relativity (X2C).", "structures": "Shapes, conformers and spins were searched with the learned potential OrbMol-v2. The lowest few of each spin were then relaxed in PBE0-D3(BJ), which also gave the harmonic vibrations. That used x2c-TZVPPall on C and H, and the energies' basis on other atoms.", "energies": "Single points on those structures, each with a search for lower electronic states, in x2c-TZVPPall (quadruple zeta from K on) with added diffuse functions, and with no counterpoise correction. Open shells are unrestricted, and so is a singlet where that lowers it. Each species has the spin that is lowest in ωB97M-V, which is the main method. ωB97M(2) is a double hybrid.", "CCSD(T)": "On restricted Hartree–Fock orbitals, in x2c-TZVPPall, plus MP2's change on going to x2c-QZVPPall with added diffuse functions. Hf to Hg instead have cc-pwCVTZ-PP and cc-pwCVQZ-PP, with core potentials. The valence is correlated, with any shells just under it, and the rest is frozen. It isn't extrapolated to a complete basis.", "thermal_terms": "An ideal gas at 1 bar, of rigid rotors with PBE0-D3(BJ)'s unscaled harmonic vibrations. The entropy of modes under about 100 cm⁻¹ is damped by Grimme's formula. Only one conformer counts, so entropies and free energies of floppy molecules are rough. All the methods share these terms, and the spin–orbit shift.", "charges_and_bond_orders": "Intrinsic charges and spin populations come from the DFT code's own form of intrinsic atomic orbitals, and bond orders are Wiberg–Mayer indices in similar orbitals.", "spin_orbit_coupling": "Only degenerate radicals' first-order lowering is counted, from their PBE0 orbitals, or for a free atom from the DFT code's built-in PBE atom."}, "check_against_measurements": "This kind of step is unchecked, as the check had no such case. On 16 measured enthalpies of reductive elimination (of H2, CH4, SiH4 or a halogen, mostly from groups 13 and 14), ωB97M-V is off by a mean of 11 kJ/mol (3.7%), and passes the marks that were set beforehand.", "check_of_the_search": "Of 139 random reactions that were searched again, with 2.5 times the effort and other random starts, 0 of 263 species and 2 of 32 saddles came out over 4 kJ/mol lower. The largest fall in a barrier was 41 kJ/mol (13%). The reaction enthalpies moved by a mean of 0.1 kJ/mol (0.04%). That leaves out 1 whose repeat hadn't ended.", "products_less_reactants": {"enthalpy_at_298_K_kJ_per_mol": {"ωB97M-V": 64.6, "PBE0-D3(BJ)": 79.5, "r²SCAN-D4": 72.6, "ωB97M(2)": 68.4, "CCSD(T)": 63.8}, "agreement": "The 5 values agree on its sign. They span 16 kJ/mol, or 24% of ωB97M-V's.", "its_parts_kJ_per_mol": {"ωB97M-V electronic energy": 77.7, "spin–orbit shift": 0.0, "PBE0-D3(BJ) zero-point energy": -16.7, "heating to 298 K": 3.6}, "PBE0-D3(BJ)_entropy_at_298_K_J_per_mol_K": 166, "ωB97M-V_Gibbs_energy_at_1_bar_kJ_per_mol": {"298 K": 15, "500 K": -21, "700 K": -59}, "D3(BJ)_dispersion's_part_of_PBE0's_value_kJ_per_mol": 12.4}, "barrier": {"path": "One step, in the reactant's spin, in which a hydrogen moves from the alkyl group's second carbon to the ligand's donor atom, whose bond to that group breaks. No other mechanism was searched, and one may be faster.", "search": "It's the lowest found in 48 tries with the learned potential OrbMol-v2, refined in PBE0-D3(BJ). Only the potential's own saddle, which lies close by, was followed downhill to both sides.", "check_against_measurements": "This kind of step is unchecked, as the check had no such case. A check on 9 measured activation energies (of β-hydride elimination from alkyls of B, Al and Ga, and of the decay of SiH4, Si2H6 and GeH4) missed its marks, as only 5 gave a saddle in PBE0. With ωB97M-V added for such saddles, 9 of the same cases give one, and ωB97M-V is off by a mean of 10 kJ/mol (6.3%), and most on Si2H6, whose saddle lies under its products. Its changes between like molecules are 83% off, and too few are clear for a verdict.", "from_the_separate_reactants_to_the_saddle_without_tunnelling": {"enthalpy_at_298_K_kJ_per_mol": {"ωB97M-V": 271.8, "PBE0-D3(BJ)": 267.8, "r²SCAN-D4": 253.9, "ωB97M(2)": 271.1, "CCSD(T)": 273.0}, "agreement": "The 5 values agree on its sign. They span 19 kJ/mol, or 7% of ωB97M-V's.", "its_parts_kJ_per_mol": {"ωB97M-V electronic energy": 293.1, "spin–orbit shift": 0.0, "PBE0-D3(BJ) zero-point energy": -21.6, "heating to 298 K": 0.3}, "PBE0-D3(BJ)_entropy_at_298_K_J_per_mol_K": -2, "ωB97M-V_Gibbs_energy_at_1_bar_kJ_per_mol": {"298 K": 272, "500 K": 272, "700 K": 271}, "D3(BJ)_dispersion's_part_of_PBE0's_value_kJ_per_mol": -0.5}, "saddle_in_PBE0-D3(BJ)": {"imaginary_wavenumber_cm⁻¹": 1836, "breaking": [{"bond": "C–H", "length_Å": 1.485, "order": 0.36}, {"bond": "O–C", "length_Å": 1.77, "order": 0.55}], "forming": [{"bond": "O–H", "length_Å": 1.187, "order": 0.44}], "moving_hydrogen's_intrinsic_charge_e": 0.34, "centre's_intrinsic_charge_e": 1.35, "atoms_Å": "Ti 0.000 0.000 0.000; C 0.669 1.967 1.951; N 0.535 1.733 0.534; C 0.828 2.897 -0.257; H 0.432 1.064 2.522; H -0.003 2.764 2.300; H 1.694 2.265 2.215; H 1.861 3.239 -0.100; H 0.703 2.677 -1.317; H 0.169 3.739 0.001; C -1.596 0.763 -2.217; N -0.385 0.073 -1.848; C 0.295 -0.513 -2.970; H -2.082 1.196 -1.336; H -1.394 1.587 -2.916; H -2.322 0.091 -2.694; H 1.195 -1.033 -2.641; H 0.595 0.252 -3.701; H -0.344 -1.234 -3.501; C 1.101 -2.565 0.093; N 1.440 -1.175 0.289; C 2.790 -0.968 0.729; H 0.057 -2.670 -0.222; H 1.222 -3.148 1.016; H 1.726 -3.029 -0.683; H 2.990 -1.483 1.679; H 2.982 0.096 0.870; H 3.515 -1.349 -0.005; C -2.688 -0.103 3.032; C -2.777 0.471 1.737; O -1.483 -0.502 1.022; H -3.464 -0.795 3.339; H -1.677 -0.758 2.165; H -2.237 0.486 3.822; H -3.583 0.186 1.070; H -2.387 1.468 1.555"}}, "rates": {"method": "Transition-state theory for this one path, with no tunnelling or recrossing. It's capped where the step or its reverse would outrun the collisions of hard spheres 5 Å across. It's the forward rate alone, in the high-pressure limit, so a small molecule at a reactor's pressure can be far slower, and a surface far faster. The rates aren't checked against measurements, and an error of 10 kJ/mol changes one 8-fold at 300 °C. The methods share their entropies, whose error can be tenfold too, and isn't in the spread.", "200 °C": {"log10_of_the_rate_per_s": {"ωB97M-V": -17.0, "PBE0-D3(BJ)": -16.6, "r²SCAN-D4": -15.1, "ωB97M(2)": -17.0, "CCSD(T)": -17.2}, "spread_across_methods_in_powers_of_ten": 2.1, "in_ωB97M-V": {"set_by": "the saddle", "ΔH_kJ_per_mol": 273, "log10_of_the_prefactor_of_exp(−ΔH/RT)_per_s": 13.1}}, "300 °C": {"log10_of_the_rate_per_s": {"ωB97M-V": -11.7, "PBE0-D3(BJ)": -11.3, "r²SCAN-D4": -10.1, "ωB97M(2)": -11.6, "CCSD(T)": -11.8}, "spread_across_methods_in_powers_of_ten": 1.7, "in_ωB97M-V": {"set_by": "the saddle", "ΔH_kJ_per_mol": 273, "log10_of_the_prefactor_of_exp(−ΔH/RT)_per_s": 13.2}}, "400 °C": {"log10_of_the_rate_per_s": {"ωB97M-V": -7.9, "PBE0-D3(BJ)": -7.6, "r²SCAN-D4": -6.5, "ωB97M(2)": -7.9, "CCSD(T)": -8.0}, "spread_across_methods_in_powers_of_ten": 1.5, "in_ωB97M-V": {"set_by": "the saddle", "ΔH_kJ_per_mol": 274, "log10_of_the_prefactor_of_exp(−ΔH/RT)_per_s": 13.3}}}, "species": [{"species": "Ti(NMe2)3(OEt)", "name": "tris(dimethylamido)(ethoxo)titanium", "formula": "C8H23N3OTi", "spin": "singlet", "starts_relaxed": {"by the learned potential": 40, "by DFT, until clearly higher": 2}, "in_PBE0-D3(BJ)": {"bonds_to_the_centre": [{"ligand": "NMe2", "count": 3, "distances_Å": {"Ti–N": 1.891}, "bond_order": 1.0, "relaxed_force_constant_N_per_m": 318, "ligand's_intrinsic_charge_e": -0.3}, {"ligand": "OEt", "count": 1, "distances_Å": {"Ti–O": 1.81}, "bond_order": 0.9, "relaxed_force_constant_N_per_m": 307, "ligand's_intrinsic_charge_e": -0.42}], "angles_degrees": {"N–Ti–N": [105, 108], "N–Ti–O": [111, 112]}, "centre's_charge_e": {"intrinsic": 1.35, "Bader": 2.16}, "dipole_moment_D": 0.49, "highest_filled_level_eV": -5.88, "orbital_gap_eV": 5.5, "zero_point_energy_kJ_per_mol": 826.3, "entropy_at_298_K_J_per_mol_K": 615, "strongest_harmonic_infrared_bands_[cm⁻¹,km/mol]": [[602, 199], [994, 415], [1203, 386], [2968, 696], [2998, 252]], "atoms_Å": "Ti 0.000 0.000 0.000; C 0.971 2.021 1.759; N 0.911 1.614 0.378; C 1.508 2.569 -0.514; H 0.504 1.273 2.408; H 0.452 2.975 1.928; H 2.009 2.145 2.099; H 2.574 2.715 -0.289; H 1.423 2.229 -1.546; H 1.024 3.554 -0.436; C -1.448 0.493 -2.450; N -0.268 -0.100 -1.874; C 0.553 -0.770 -2.847; H -2.065 0.960 -1.679; H -1.191 1.267 -3.188; H -2.069 -0.256 -2.964; H 1.420 -1.224 -2.367; H 0.917 -0.072 -3.615; H -0.004 -1.561 -3.370; C 0.690 -2.731 0.416; N 1.197 -1.384 0.498; C 2.544 -1.325 0.996; H -0.336 -2.740 0.037; H 0.684 -3.227 1.397; H 1.295 -3.349 -0.263; H 2.625 -1.764 2.001; H 2.886 -0.291 1.045; H 3.237 -1.882 0.348; C -1.796 -1.384 2.931; C -2.304 -0.246 2.069; O -1.567 -0.108 0.899; H -1.864 -2.332 2.394; H -0.750 -1.223 3.202; H -2.383 -1.464 3.849; H -3.355 -0.418 1.807; H -2.269 0.694 2.637"}}, {"species": "Ti(NMe2)3(OH)", "name": "tris(dimethylamido)(hydroxo)titanium", "formula": "C6H19N3OTi", "spin": "singlet", "starts_relaxed": {"by the learned potential": 32, "by DFT, until clearly higher": 1}, "in_PBE0-D3(BJ)": {"bonds_to_the_centre": [{"ligand": "NMe2", "count": 3, "distances_Å": {"Ti–N": 1.894}, "bond_order": 0.97, "relaxed_force_constant_N_per_m": 306, "ligand's_intrinsic_charge_e": -0.31}, {"ligand": "OH", "count": 1, "distances_Å": {"Ti–O": 1.833}, "bond_order": 0.88, "relaxed_force_constant_N_per_m": 293, "ligand's_intrinsic_charge_e": -0.46}], "angles_degrees": {"N–Ti–N": [106, 107, 108], "N–Ti–O": [111, 112, 113]}, "centre's_charge_e": {"intrinsic": 1.37, "Bader": 2.17}, "dipole_moment_D": 1.07, "highest_filled_level_eV": -5.94, "orbital_gap_eV": 5.53, "zero_point_energy_kJ_per_mol": 675.5, "entropy_at_298_K_J_per_mol_K": 562, "strongest_harmonic_infrared_bands_[cm⁻¹,km/mol]": [[605, 217], [720, 161], [994, 431], [2970, 680], [3005, 254]], "atoms_Å": "Ti 0.000 0.000 0.000; C 1.227 0.940 2.587; N 0.289 1.105 1.511; C -0.498 2.307 1.633; H 0.715 0.861 3.558; H 1.917 1.793 2.658; H 1.817 0.034 2.445; H -1.178 2.415 0.784; H 0.136 3.205 1.663; H -1.105 2.301 2.549; C -2.117 -1.799 -0.706; N -1.464 -1.128 0.391; C -2.096 -1.384 1.656; H -1.632 -1.557 -1.655; H -3.173 -1.505 -0.790; H -2.088 -2.891 -0.584; H -2.076 -2.455 1.905; H -1.585 -0.842 2.452; H -3.151 -1.074 1.651; C 2.739 -0.469 -0.494; N 1.505 -1.131 -0.150; C 1.647 -2.553 -0.013; H 3.141 -0.822 -1.454; H 2.592 0.613 -0.575; H 3.513 -0.634 0.270; H 2.012 -3.016 -0.942; H 0.689 -3.006 0.240; H 2.366 -2.811 0.778; O -0.326 0.987 -1.510; H 0.118 1.145 -2.340"}}, {"species": "C2H4", "name": "ethylene", "formula": "C2H4", "smiles": "C=C", "spin": "singlet"}], "run_times": ["search over shapes, conformers and spins, with the learned potential OrbMol-v2, 3 runs (6 to 36 atoms): 14 to 356 s each on 4 vCPUs (AMD EPYC).", "PBE0-D3(BJ) relaxations and vibrations, in the DFT code, 2 runs (30 to 36 atoms): 169 to 761 s each on 16 vCPUs (AMD EPYC).", "single points in four functionals, with PBE0's charges and bond orders, in the DFT code, 3 runs (30 to 36 atoms): 147 to 294 s each on 16 vCPUs (AMD EPYC).", "PBE0-D3(BJ) relaxations and vibrations, in the DFT code (6 atoms): 10 s on 4 vCPUs (AMD EPYC).", "single points in four functionals, with PBE0's charges and bond orders, in the DFT code (6 atoms): 17 s on 4 vCPUs (AMD EPYC).", "CCSD(T) in a triple-zeta basis, and MP2 in a quadruple-zeta one, in the DFT code, 3 runs (30 to 36 atoms): 52 to 79 s each on one H200.", "CCSD(T) in a triple-zeta basis, and MP2 in a quadruple-zeta one, in the DFT code (6 atoms): 5 s on 4 vCPUs (AMD EPYC).", "search for the saddle point, with the learned potential OrbMol-v2 (36 atoms): 1,699 s on 4 vCPUs (AMD EPYC).", "PBE0-D3(BJ) saddle search and vibrations, in the DFT code (36 atoms): 349 s on 16 vCPUs (AMD EPYC)."]}